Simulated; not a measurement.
{"formula": "Fr2KYF6", "space_group": "Fm-3m", "property": "refractive index and optical absorption", "method": {"name": "r²SCAN by independent particles, moved to HSE06's gap, without excitons, local fields, phonons or spin–orbit coupling", "program": "dft", "known_error": "In our tests on 54 crystals with direct gaps over 1.2 eV, it missed the refractive index measured below the gap by 3% on average, while Abbe numbers were about a quarter too high, and absorption near the edge was often only half the measured."}, "notes": ["The onsets rest on HSE06's gap, which is too narrow in such halides, and leave out excitons, which lower a real edge and so take back part of that error. In our tests on five, that gap lay from 1.5 eV under the measured edge of absorption to 0.3 above it.", "The remaining notes are on the crystal's structure and ground state.", "Nearly all the compounds of Fr from which the hull is built are copies of like elements' compounds, so a missing competing phase is likelier than usual.", "The gap of a halide in r²SCAN is typically 25 to 35% too narrow, by our tests.", "With spin–orbit coupling a gap in r²SCAN is usually too narrow, so it needn't be nearer the real one than the gap without."], "caution": "Some of these results are doubtful; see the notes after them.", "values": {"refractive_index_at_long_wavelengths": 1.51, "electronic_permittivity": 2.28, "refractive_index_at_589_nm": 1.52, "abbe_number": 85, "onset_of_direct_absorption_at_1_per_μm_eV": 8.44, "onset_above_band_gap_eV": 0.09, "onset_of_direct_absorption_at_10_per_μm_eV": 9.27, "direct_absorption_at_589_nm_per_μm": 0, "efficiency_of_an_ideal_solar_cell_0.5_μm_thick_by_direct_absorption_percent": 0.0}, "structure": {"cell": {"a": 9.506}, "sites": [["Fr", "8c", 0.25, 0.25, 0.25], ["K", "4a", 0, 0, 0], ["Y", "4b", 0.5, 0.5, 0.5], ["F", "24e", 0.2716, 0, 0]], "relaxed_in": "r²SCAN", "starting_structure": "a guess, made by putting other elements into another crystal's structure, with its cell estimated from like compounds, by learned potentials and a fit to DFT's volumes"}, "ground_state": {"method": "r²SCAN", "program": "dft", "energy_above_hull_meV_per_atom": 0, "magnetic_order": "none"}, "notes_on_the_results": {"notes": ["Every transition is moved up by 1.19 eV, which makes the least direct gap 8.39 eV, as in HSE06. The band gap in HSE06 is 8.35 eV, and without phonons nothing is absorbed between the two.", "The transition across r²SCAN's least direct gap, at Γ, is forbidden or nearly so: its Kane energy 2|p|²/m is under 0.01 eV. The first transition at that point whose mean Kane energy is 1 eV or more lies 0.05 eV higher.", "Up to 15 eV, the mean ε₂, smoothed by 0.1 eV, has peaks of 4.2 at 10.8 eV and 4.6 at 14.6 eV.", "Spin–orbit coupling, which is left out, narrows the least direct gap by 0.30 eV, and may move the onsets by as much."]}, "run_times": {"this_property": ["HSE06 single point with band energies (10 atoms, 3×3×3 k-mesh, bands at 4 k-points): 8 s on 16 vCPUs (AMD EPYC).", "r²SCAN single point with independent-particle optics, 2 runs (10 atoms, 5×5×5 k-mesh): 24 s (1 k-point for the optics, 35 empty bands) and 2.5 min (53 empty bands, k·p interpolation between the k-points) on 4 vCPUs (Intel Xeon).", "Together these used 14 vCPU-minutes."]}}